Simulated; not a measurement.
{"formula": "Cu4I2BrCl", "space_group": "I-42m", "property": "relaxed structure and formation energy", "method": {"name": "r²SCAN", "program": "dft", "known_error": "On oxides and halides in our tests, it missed measured formation enthalpies by 0.07 eV per atom and volumes by 1% on average. Its competing phases and elements may have used any of our builds. Put on one zero, their energies agreed within 0.13 meV per atom in nine of ten, but about one magnetic run in fifty ended in another state."}, "notes": ["A learned potential took the relaxation's first steps, and DFT finished it. No distortion of lower symmetry was looked for, except any that an order of spins or orbitals brings, so the crystal may be unstable against one.", "The values with spin–orbit coupling rest on a further run, with no atom moved. All the others leave it out.", "The hull is built from a list of measured and predicted phases of these elements, in the same method. Most of those were relaxed by a learned potential and then loosely by DFT, which in a few left the potential's cell as it was.", "In our tests the cohesive energies of 22 transition metals missed by 0.4 eV per atom on average, and a compound carries its elements' errors in proportion.", "Our list of phases has no other structure of this formula, so none was compared.", "r²SCAN binds monovalent Cu in halides too weakly against divalent Cu and the metal, by 0.3 to 0.5 eV for each Cu atom in our tests against measurement. So it makes the real CuCl, CuBr and CuI unstable, and halides with less Cu too stable.", "r²SCAN puts Cu's and Ag's filled d levels too high, so such a compound's gap is typically 1 to 2 eV too narrow, and can close."], "structure": {"cell": {"a": 5.826, "c": 11.335}, "sites": [["Cu", "8i", 0.2398, 0.2398, 0.3865], ["I", "4d", 0, 0.5, 0.25], ["Br", "2a", 0, 0, 0], ["Cl", "2b", 0, 0, 0.5]], "relaxed_in": "r²SCAN", "before_relaxation": {"source": "a calculated one from the Alexandria database", "space_group": "I-42m", "cell": {"a": 5.869, "c": 11.491}, "sites": [["Cu", "8i", 0.2408, 0.2408, 0.3851], ["I", "4d", 0, 0.5, 0.25], ["Br", "2a", 0, 0, 0], ["Cl", "2b", 0, 0, 0.5]]}}, "values": {"formation_energy_eV_per_atom": -0.3, "energy_above_hull_meV_per_atom": 53, "cohesive_energy_eV_per_atom": 2.89, "band_gap_eV": 1.19, "gap_is_direct": true, "least_direct_gap_eV": 1.19, "density_g_per_cm3": 5.38, "volume_Å3_per_atom": 24.05, "magnetic_order": "none", "formation_energy_with_spin_orbit_eV_per_atom": -0.291, "band_gap_with_spin_orbit_eV": 1.11, "least_direct_gap_with_spin_orbit_eV": 1.11, "dimensions_of_bonding": 3, "is_polar": false, "nearest_neighbours_Å": {"Cu–Cl": 2.36, "Cu–Br": 2.5, "Cu–I": 2.58}, "neighbours": {"Cu": "1 Cl at 2.36 Å, 1 Br at 2.50 Å and 2 I at 2.58 Å [CuClBrI₂ tetrahedron, angles 106 to 116°]", "I": "4 Cu at 2.58 Å", "Br": "4 Cu at 2.50 Å", "Cl": "4 Cu at 2.36 Å"}, "shortest_distances_of_other_pairs_Å": {"Cu–Cu": 3.8}, "lowest_mixture_of_other_formulas": [{"formula": "Cu4I5", "space_group": "I-4", "share_of_atoms": 0.45, "formation_energy_eV_per_atom": -0.238, "structure_is_from": "OQMD"}, {"formula": "Cu3Br4", "space_group": "P-43m", "share_of_atoms": 0.219, "formation_energy_eV_per_atom": -0.432, "structure_is_from": "OQMD"}, {"formula": "Cu3Cl4", "space_group": "I-42m", "share_of_atoms": 0.219, "formation_energy_eV_per_atom": -0.693, "structure_is_from": "OQMD"}, {"formula": "Cu", "share_of_atoms": 0.113}], "energy_above_that_mixture_meV_per_atom": 53}, "notes_on_the_results": {"notes": ["Through its 2 I, 1 Br and 1 Cl, Cu shares corners with 12 Cu (Cu–Cl/Br/I–Cu 105 to 118°).", "The formation energy is relative to fcc Cu, solid I₂, solid Br₂ and Cl₂ molecules.", "No lower state came from starting with parallel or opposed spins.", "The band gap is direct, at Γ."]}, "run_times": {"relaxation_and_ground_state": ["The learned potential PET-MAD, first guess at the structure, which DFT may not use (8 atoms): 13 s on 4 vCPUs (AMD EPYC).", "r²SCAN single point, 5 runs (8 atoms): from 12 s (32 k-points) to 28 s (200 k-points) on 4 vCPUs (Intel Xeon), summing to 94 s.", "r²SCAN relaxation (8 atoms, 75 k-points, 4 steps): 16 s on 4 vCPUs (Intel Xeon).", "r²SCAN single point with band energies, 2 runs (8 atoms, 75 k-points): 15 s (bands at 3 k-points) and 30 s (bands at 49 k-points) on 4 vCPUs (Intel Xeon).", "r²SCAN+SOC single point with band energies (8 atoms, 32 k-points, bands at 7 k-points): 36 s on 4 vCPUs (Intel Xeon).", "Together these used 14 vCPU-minutes."]}}